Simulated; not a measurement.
{"formula": "Li2Mg3TiO6", "space_group": "C2/m", "property": "band gap", "method": {"name": "HSE06, without phonons or spin–orbit coupling, but for the values that name the coupling", "program": "dft"}, "notes": ["Coordinates of k are in the reciprocal axes of the conventional cell."], "values": {"band_gap_eV": 4.75, "gap_type": "indirect", "valence_top_at": "Γ", "conduction_bottom_at": "zone-boundary point k = (0, 1, 0)", "least_direct_gap_eV": 4.88, "least_direct_gap_at": "zone-boundary point k = (0, 1, 0)", "band_gap_with_spin_orbit_eV": 4.74}, "structure": {"cell": {"a": 5.117, "b": 8.833, "c": 5.055, "beta": 109.91}, "sites": [["Li", "4g", 0, 0.1644, 0], ["Mg", "2c", 0, 0, 0.5], ["Mg", "4h", 0, 0.328, 0.5], ["Ti", "2b", 0, 0.5, 0], ["O", "4i", 0.2694, 0, 0.2416], ["O", "8j", 0.2407, 0.3427, 0.2519]], "relaxed_in": "r²SCAN", "starting_structure": "a calculated one from the Alexandria database"}, "ground_state": {"method": "r²SCAN", "program": "dft", "energy_above_hull_meV_per_atom": 21, "band_gap_eV": 3.51, "magnetic_order": "none"}, "notes_on_the_results": {"notes": ["The gap with spin–orbit coupling is HSE06's, less the 0.01 eV that the coupling takes from the gap in r²SCAN on this structure."], "on_the_method": {"known_error": "In our tests on 35 oxides of early transition metals to which it gave over 4 eV, HSE06's gap was always wider than the measured one, mostly an edge of absorption, by 1.0 eV on average."}}, "run_times": {"this_property": ["HSE06 single point with band energies (12 atoms, 60 k-points, bands at 5 k-points): 13 s on 16 vCPUs (Intel Xeon).", "r²SCAN+SOC single point with band energies (12 atoms, 100 k-points, with a search for the band edges over many further k-points): 9 s on 16 vCPUs (Intel Xeon).", "Together these used 5.9 vCPU-minutes.", "Of these, the runs added for a study of the band edges with spin–orbit coupling (methods run: r²SCAN+SOC) used 2.4 vCPU-minutes.", "A calculation may also rest on runs that weren't added for it."]}}